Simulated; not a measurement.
{"formula": "BaAgSb", "space_group": "P6_3/mmc", "property": "point defect", "of": {"defect": "Mn on Ag's site"}, "method": {"name": "DD-RSH-CAM supercell at one k-point, with the atoms held where r²SCAN+rVV10 left them after a search in PBEsol, and corrected for its size", "program": "VASP 6.6.1, with our DFT code for the band gap and the permittivities, and pydefect 0.10.1 for the correction", "known_error": "Only four levels of V to Ni in semiconductors were checked, which were 0.5 eV from measured ones on average and up to 1.2."}, "notes": ["Charges from +4 to −2 were calculated, in a supercell of 48 atoms whose images lie 9.7 Å apart. There, at one mean-value k-point, away from Γ, VASP relaxed 41 defect structures with PBEsol, and then, with r²SCAN+rVV10, the best at each charge that the defect held. A relaxation stops, often at its first step in the second functional, once it is predicted to gain under 4 meV more in the first or 8 meV in the second, and that gain is counted. One that runs out of steps may have up to 50 meV left. The size correction (after Kumagai and Oba) uses a static permittivity of 19 to 20 by axis.", "Where Mn has a partly filled d or f shell, its levels are less sure, since its structures and spins come from semilocal functionals, and a hybrid too can misplace such a shell.", "Only the nearest neighbours are listed, so longer bonds may be left out.", "The remaining notes are on the crystal's structure and ground state.", "With spin–orbit coupling a gap in r²SCAN+rVV10 is usually too narrow, so it needn't be nearer the real one than the gap without."], "caution": "Some of these results are doubtful; see the notes after them.", "values": {"host_band_gap_eV": 0.43, "stable_charges": [1, 0], "further_charges_may_be_stable": true, "transition_levels": [{"charges": "+1/0", "above_valence_band_eV": null, "below_conduction_band_eV": null}]}, "structure": {"cell": {"a": 4.843, "c": 9.202}, "sites": [["Ba", "2a", 0, 0, 0], ["Ag", "2c", "1/3", "2/3", 0.25], ["Sb", "2d", "1/3", "2/3", 0.75]], "relaxed_in": "r²SCAN+rVV10", "starting_structure": "a calculated one from the Materials Project"}, "ground_state": {"method": "r²SCAN+rVV10", "program": "our DFT code", "energy_above_hull_meV_per_atom": 0, "magnetic_order": "none"}, "notes_on_the_results": {"notes": ["VASP then ran DD-RSH-CAM on five of the defect's structures and on the perfect cell, with the atoms held. Those are the states that were stable in r²SCAN or might become so, with any other spin that lay lowest in PBEsol but that neither of the two could hold, and the hybrid hasn't tested any other charge. The valence-band top is the perfect cell's highest level, moved by r²SCAN's step from its k-point to the true top, and the gap of 0.4 eV is DD-RSH-CAM's by our DFT code. These values leave out spin–orbit coupling, which narrows the ground state's gap by 0.16 eV. DD-RSH-CAM's share of exact exchange falls from 100% at short range to 8% at long range, which is the inverse of the crystal's electronic permittivity, and is half way between at 0.4 Å.", "As the Fermi level rises through the gap, the defect's charge goes from +1 to 0. (+1/0) isn't settled: at a charge of 0, a further electron may well be held like the one before it, but this method can't show by how much. It isn't known whether the defect can turn negative.", "Counting from the valence-band top, the study from r²SCAN+rVV10's energies, in HSE06's gap of 0.5 eV, has (+1/0) at 0.20 eV. That puts (+1/0) 0.30 eV below HSE06's conduction-band bottom.", "At a charge of +1, with five unpaired electrons and 97% of the atoms' spin on one Mn, it has 3 Sb at 2.74 Å, where Ag had 3 Sb at 2.80 Å.", "In DD-RSH-CAM some of the charge is in a band at a charge of +2, so that state is left out.", "These further numbers aren't settled. By DD-RSH-CAM's own states, at +2, +1, 0, −1 and −2, (+1/0) lies 0.22 eV inside the conduction band.", "The remaining notes are on the crystal's structure and ground state.", "In r²SCAN+rVV10, a gap as narrow as this crystal's is often half the real one, or less."]}, "run_times": {"this_property": ["Our DFT code, r²SCAN DFPT permittivity and Born charges with their ground state (6 atoms, 256 k-points, further k-points of its own for the field's response): 36 s on 16 vCPUs (AMD EPYC).", "Our DFT code, RPA@r²SCAN dielectric matrix at one q-point with its ground state (6 atoms, 4 k-points, 780 empty bands, 150 eV screening cutoff): 9 s on 16 vCPUs (AMD EPYC).", "Our DFT code, DD-RSH-CAM single point (6 atoms, 108 k-points): 32 s on 16 vCPUs (AMD EPYC).", "Our DFT code, r²SCAN single point, 2 runs (6 atoms): 6 s (75 k-points) and 8 s (256 k-points) on 4 vCPUs (AMD EPYC).", "Our DFT code, r²SCAN single point with band energies, 4 runs (6 atoms): from 5 s (144 k-points, bands at 4 k-points) to 11 s (196 k-points, bands at 84 k-points) on 4 vCPUs (AMD EPYC), summing to 30 s.", "Our DFT code, HSE06 single point (6 atoms, 108 k-points): 20 s on 16 vCPUs (AMD EPYC).", "Our DFT code, r²SCAN DFPT Γ-point phonons, permittivity and Born charges with their ground state (6 atoms, 196 k-points, 726-point k-mesh for the density and further k-points of its own for the field's response): 65 s on 16 vCPUs (AMD EPYC).", "pydefect, finite-size charge corrections, 46 runs: 2 to 4 s each on 4 vCPUs, summing to 1.8 min.", "Its runs, timed or not, include those on the perfect crystal, and the semilocal search for the defect's structures."]}}